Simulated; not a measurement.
{"formula": "K2PdP2", "space_group": "Cmcm", "property": "phonon spectrum", "method": {"name": "harmonic phonons by finite displacements in r²SCAN+rVV10", "program": "The DFT code for the forces and phonopy 4.13 for the interpolation, with our own scripts for the force constants and sums", "known_error": "In our tests of r²SCAN on insulators without moments, the highest optical frequency at Γ, without any longitudinal shift, was typically 1.3% from the measured one (91 crystals) and the entropy at 298 K 1.2% (62), with nine in ten within about 6 and 4%, but one soft polar mode was 30% too low."}, "notes": ["The force constants are from frozen waves at 6 distinct wavevectors, on a superlattice that is at least 11 Å across.", "The LO–TO splitting is from Born charges and ε∞ found by perturbation theory with r²SCAN.", "The sums over the modes are given whether or not the crystal survives to each temperature, and leave out anharmonicity and thermal expansion.", "An instability between the calculated wavevectors could be missed, as could a weak one to a uniform strain.", "The Debye temperature is that of a Debye spectrum with the same mean frequency, and can lie far from the usual one, which rests on the sound waves.", "The dispersion's lines are in the reciprocal axes of the conventional cell, and run from Γ up to the wave that doubles the primitive cell. A point with * is interpolated, which is least sure for the lowest branches, and can make a real mode imaginary. At ζ = 0 the longitudinal modes have their shift for that direction.", "Wavevectors q are in the reciprocal axes of the conventional cell. After ≡ comes the shortest equivalent one."], "caution": "The crystal's structure or ground state is in some doubt; see the notes after the results.", "values": {"has_imaginary_modes": false, "highest_frequency_cm-1": 505, "optical_frequencies_at_gamma_cm-1": [66, 67, 78, 90, 91, 92, 93, 99, 104, 113, 114, 119, 130, 133, 141, 153, 158, 221, 223, 228, 243, 250, 287, 289, 292, 454, 503], "frequencies_at_zone_boundary_cm-1": {"q = (1/2, 1/2, 0)": [38, 45, 52, 65, 69, 70, 92, 92, 101, 106, 107, 108, 111, 118, 120, 132, 141, 147, 151, 158, 227, 230, 235, 241, 248, 289, 289, 293, 456, 505], "q = (1, 0, 0) ≡ (0, 1, 0)": [42, 43, 52, 60, 67, 71, 79, 83, 94, 98, 101, 103, 112, 122, 125, 127, 137, 142, 149, 164, 226, 226, 228, 240, 254, 286, 291, 295, 468, 503], "q = (0, 0, 1/2)": [44, 44, 70, 70, 72, 72, 84, 84, 105, 105, 110, 110, 115, 115, 117, 117, 127, 127, 145, 145, 219, 219, 252, 252, 266, 266, 290, 290, 479, 479], "q = (1, 0, 1/2) ≡ (0, 1, 1/2)": [52, 52, 54, 54, 74, 74, 79, 79, 98, 98, 107, 107, 107, 107, 126, 126, 133, 133, 152, 152, 213, 213, 251, 251, 268, 268, 289, 289, 476, 476], "q = (1/2, 1/2, 1/2)": [53, 53, 60, 60, 73, 73, 96, 96, 102, 102, 106, 106, 113, 113, 122, 122, 135, 135, 147, 147, 220, 220, 249, 249, 270, 270, 289, 289, 476, 476]}, "dispersion_cm-1": {"(ζ, 0, 0)": {"ζ = 0": [0, 0, 0, 66, 67, 78, 90, 91, 92, 99, 99, 104, 114, 115, 119, 133, 141, 151, 153, 157, 221, 228, 236, 243, 250, 287, 289, 293, 454, 503], "ζ = 1/2*": [37, 39, 61, 65, 70, 71, 86, 92, 99, 101, 107, 112, 114, 119, 126, 126, 143, 146, 151, 158, 227, 230, 236, 241, 248, 288, 290, 293, 456, 504], "ζ = 1": [42, 43, 52, 60, 67, 71, 79, 83, 94, 98, 101, 103, 112, 122, 125, 127, 137, 142, 149, 164, 226, 226, 228, 240, 254, 286, 291, 295, 468, 503]}, "(0, ζ, 0)": {"ζ = 0": [0, 0, 0, 66, 67, 78, 91, 92, 93, 97, 99, 104, 113, 114, 119, 130, 133, 141, 154, 176, 221, 223, 228, 243, 250, 287, 292, 293, 468, 503], "ζ = 1/2*": [27, 29, 37, 64, 67, 74, 83, 91, 93, 96, 102, 105, 108, 116, 123, 128, 138, 139, 156, 168, 223, 225, 228, 241, 252, 286, 291, 294, 468, 503], "ζ = 1": [42, 43, 52, 60, 67, 71, 79, 83, 94, 98, 101, 103, 112, 122, 125, 127, 137, 142, 149, 164, 226, 226, 228, 240, 254, 286, 291, 295, 468, 503]}, "(0, 0, ζ)": {"ζ = 0": [0, 0, 0, 66, 67, 84, 90, 91, 93, 94, 99, 104, 113, 119, 127, 130, 133, 141, 153, 157, 221, 223, 228, 243, 250, 287, 289, 296, 454, 503], "ζ = 1/4*": [22, 38, 57, 60, 74, 79, 79, 90, 90, 95, 107, 110, 112, 117, 121, 128, 131, 141, 146, 152, 217, 221, 245, 246, 252, 281, 289, 294, 461, 496], "ζ = 1/2": [44, 44, 70, 70, 72, 72, 84, 84, 105, 105, 110, 110, 115, 115, 117, 117, 127, 127, 145, 145, 219, 219, 252, 252, 266, 266, 290, 290, 479, 479]}}, "density_of_states": {"bin_width_cm-1": 40, "percent_of_modes": [3, 18, 27, 19, 1, 8, 10, 9, 0, 0, 0, 4, 3]}, "mean_frequency_cm-1": 167, "mean_frequency_by_element_cm-1": {"K": 109, "Pd": 125, "P": 245}, "debye_temperature_of_the_mean_frequency_K": 320, "widest_gap_cm-1": 158, "branch_groups": [{"branches": 20, "range_cm-1": [0, 176], "kinetic_energy_percent": {"K": 59, "Pd": 24, "P": 17}}, {"branches": 8, "range_cm-1": [211, 296], "kinetic_energy_percent": {"P": 84, "Pd": 15}}, {"branches": 2, "range_cm-1": [454, 505], "kinetic_energy_percent": {"P": 98}}], "zero_point_energy_meV_per_atom": 31.0, "vibrational_free_energy_meV_per_atom": {"50 K": 30, "100 K": 25, "200 K": 3, "298 K": -30, "600 K": -173, "1000 K": -422}, "vibrational_entropy_J_per_K_mol_atoms": {"50 K": 5.2, "100 K": 14.1, "200 K": 27.5, "298 K": 36.4, "600 K": 53.2, "1000 K": 65.8}, "isochoric_heat_capacity_J_per_K_mol_atoms": {"50 K": 9.2, "100 K": 16.4, "200 K": 21.6, "298 K": 23.2, "600 K": 24.5, "1000 K": 24.8}, "isochoric_specific_heat_at_298_K_J_per_g_K": 0.471, "mean_on_site_force_constant_N_per_m": {"K": 30, "Pd": 146, "P": 139}, "rms_displacement_along_one_axis_at_298_K_Å": {"K": 0.157, "Pd": 0.12, "P": 0.13}, "rms_displacement_along_one_axis_at_0_K_Å": {"K": 0.067, "Pd": 0.044, "P": 0.058}, "rms_displacement_by_axis_at_298_K_Å": {"K": {"a": 0.15, "b": 0.164, "c": 0.157}, "Pd": {"a": 0.142, "b": 0.116, "c": 0.099}, "P": {"a": 0.13, "b": 0.135, "c": 0.124}}}, "structure": {"cell": {"a": 6.281, "b": 14.015, "c": 5.838}, "sites": [["K", "4c", 0, 0.2098, 0.25], ["K", "4c", 0, 0.5797, 0.25], ["Pd", "4a", 0, 0, 0], ["P", "8g", 0.1726, 0.8876, 0.25]], "relaxed_in": "r²SCAN+rVV10", "starting_structure": "a calculated one from the Materials Project"}, "ground_state": {"method": "r²SCAN+rVV10", "program": "dft", "energy_above_hull_meV_per_atom": 0, "magnetic_order": "none"}, "notes_on_the_results": {"notes": ["The optical frequencies at Γ are without the shift of the longitudinal modes, which takes none above the highest.", "The zone's boundary is listed only where a wave doubles the cell. The softest mode there has 54% of its kinetic energy on Pd, 29% on P and 17% on K, and moves the atoms mostly along c.", "The remaining notes are on the crystal's structure and ground state.", "At its size, the gap in r²SCAN+rVV10 is typically 20 to 40% too narrow, by our tests, and can be under half the real one."]}, "run_times": {"this_property": ["r²SCAN+rVV10 single point (10 atoms, 128 k-points): 17 s on 4 vCPUs (AMD EPYC).", "r²SCAN+rVV10 single point, 47 runs: from 9 s (10 atoms, 128 k-points) to 28 s (20 atoms, 64 k-points) on 16 vCPUs (AMD EPYC), summing to 16 min.", "r²SCAN DFPT permittivity and Born charges with their ground state (10 atoms, 96 k-points, 252-point k-mesh for the density and further k-points of its own for the field's response): 37 s on 16 vCPUs (AMD EPYC).", "phonopy, phonon spectrum and thermal properties from given force constants (10 atoms): 3 s on 4 vCPUs (AMD EPYC).", "phonopy, phonon density of states from given force constants (10 atoms): 2 s on 4 vCPUs (AMD EPYC).", "phonopy, phonon dispersion from given force constants (10 atoms): 2 s on 4 vCPUs (AMD EPYC).", "Together these used 4.4 vCPU-hours."]}}